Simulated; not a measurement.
{"material": "amorphous SiO₂/largely crystalline HfO₂ with an oxide layer of 50% Ge and 50% Pm", "family": "dipole layers between amorphous silica and largely crystalline hafnia", "design": {"dopant": "Pm", "codopant": "Ge", "share": 50}, "added_cations_1e14_per_cm2": {"Ge": 3.63, "Pm": 3.63}, "method": "Learned potentials made this structure. NEP89 quenched the two films, and PET-MAD relaxed them, and then, with every mass set to 25 u, melted the middle of the stack at 5000 K, held it at 3200 K for 4.5 ps, cooled it to 1400 K in 9 ps and then to 100 K, and relaxed it. r²SCAN in our DFT code at 500 eV (PAW, Γ point, dipole correction) then relaxed it for up to 12 steps, towards 0.12 eV/Å. Atoms tagged 0 stayed where the potentials put them, and those tagged 2 moved as one body. The undoped stacks' and crystalline oxides' values were calculated beforehand in our DFT code, with the same PAW files. A threshold shift is the vacuum step of a blank, which is the same stack with a layer of HfO₂, less this stack's. The learned potential is poor for open 4f shells, so it melted La in place of Pm, and only the DFT relaxation tells the two apart. There Pm is trivalent, with its 4f electrons held in the core, so their levels are left out of the gap.", "check_against_measurements": "This method missed its check: for six elements, differences between mean shifts were 0.32 V off, where 0.25 was allowed and predicting no change gives 0.44. That supports a large change's direction, and not its size. The other quantities are unchecked. No measured shift was compared for Ge. No measured shift was compared for Pm.", "limits": "There is no silicon channel, gate metal or fixed charge, and the layer was put at the interface by hand. The potentials have no explicit long-range electrostatics. PET-MAD's energies favour large dipoles more than r²SCAN's do, so it probably exaggerates differences between layers. The slab's free faces can set its gap. The melt's height is fixed by an assumed volume for each oxide, which the added thickness mostly repeats.", "note": "This is one small glass. Its step scatters from glass to glass by 0.6 to 1.2 V, depending on the layer, so only the mean of many is a prediction. A state's shares are as our DFT code divides it among the atoms, and another division would give other shares.", "caution": "Some of these results are doubtful; see the notes after them.", "zero_of_the_shifts": "The blank only adds HfO₂ to HfO₂, which should shift nothing, yet its vacuum step lies 0.26 ± 0.05 V from that of the stack with no layer, for an unknown cause. So the zero of these shifts is unsure by about that much, and those from the blank were mostly more negative than the measured ones. This layer's mean shift is negative from the blank and positive from the stack with no layer, so the calculation doesn't show which way it moves a threshold.", "threshold_shift_of_all_cells_V": {"mean": -0.233, "standard_error": 0.072, "cells": 126, "mean_from_the_stack_with_no_layer": 0.036}, "r2SCAN": {"vacuum_step_hafnia_less_silica_eV": -1.354, "slab_gap_eV": 3.436, "highest_filled_state_shares": {"O": 0.95, "Si": 0.02, "Hf": 0.01, "Ge": 0.0, "Pm": 0.02}, "lowest_empty_state_shares": {"O": 0.57, "Si": 0.04, "Hf": 0.03, "Ge": 0.34, "Pm": 0.02}, "threshold_shift_V": -0.015, "largest_force_left_eV_per_angstrom": 0.1, "dopants": {"Ge": {"effective_coordination_number": 3.94, "oxygen_bond_angstrom": 1.756, "share_of_its_oxygens_on_Si": 0.47, "share_of_its_oxygens_on_Hf": 0.27}, "Pm": {"effective_coordination_number": 5.13, "oxygen_bond_angstrom": 2.356, "share_of_its_oxygens_on_Si": 0.67, "share_of_its_oxygens_on_Hf": 0.22}}, "Si_O_Si_bridges": 36, "oxygens_on_one_Si": 25, "O_O_bonds": 0}, "structure_from_the_learned_potentials": {"cell_angstrom": [10.5, 10.5, 29.0], "elements": "O O Si O O O O Si Si O O Si O O O Si O O Si Si Si O O Si O O O Si O O Si Si O O O O O Si Si O O O Si Si O O Si O O Si O O O O O O O O O Si O Si Si O O O O Si Si O O Si Hf O O O Hf Hf O O O Hf O Hf O Hf Hf O O Hf Hf O O O O Hf O O O O Hf Hf O Hf Hf O O O O O O O O O Hf Hf Hf Hf O O O O O Hf O O Hf O O O O Hf O O O Hf Hf O O O Hf O O O O O Ge Pm Pm O O Ge O Pm O Ge O Ge O O O Pm O O O O", "tags": "1000101110101100011011011111001100111011010100010001010111100101000010001122121211112122222221222112121221121122111212221221111111121222112212211111111111111111111111", "positions_angstrom": [[7.565, 2.36, 16.413], [0.514, 7.755, 7.935], [7.578, 5.099, 5.974], [5.448, 2.96, 7.328], [5.652, 7.966, 14.349], [6.96, 9.418, 5.756], [6.091, 3.67, 18.44], [9.679, 4.722, 10.532], [3.487, 0.03, 9.292], [1.35, 4.02, 5.389], [9.653, 8.417, 11.426], [0.034, 3.964, 6.374], [0.707, 1.03, 10.524], [1.651, 6.68, 15.742], [3.249, 5.728, 5.619], [6.077, 6.374, 8.227], [7.47, 6.648, 5.4], [9.729, 5.988, 9.503], [9.825, 1.59, 9.979], [3.808, 7.034, 6.384], [4.37, 4.167, 11.218], [8.223, 4.837, 11.24], [5.039, 7.69, 5.555], [8.384, 0.812, 12.583], [0.463, 5.008, 11.516], [7.248, 9.107, 10.028], [5.846, 0.787, 10.798], [6.898, 5.76, 11.227], [6.71, 7.757, 7.66], [0.316, 5.029, 7.565], [6.214, 10.222, 9.541], [0.556, 7.584, 16.476], [4.504, 6.445, 7.758], [2.979, 3.756, 7.46], [8.624, 1.176, 11.014], [3.207, 0.158, 10.945], [9.766, 8.088, 15.637], [4.164, 3.02, 8.285], [8.925, 3.404, 16.444], [9.798, 0.511, 13.322], [4.05, 3.232, 5.137], [1.835, 6.168, 9.576], [5.555, 2.891, 5.721], [5.72, 9.166, 15.413], [9.461, 0.794, 8.568], [3.743, 1.508, 8.693], [9.966, 0.881, 7.038], [2.759, 7.474, 18.443], [0.534, 10.145, 6.725], [2.902, 4.169, 5.869], [2.411, 9.718, 8.465], [6.314, 6.246, 9.801], [6.595, 4.036, 5.209], [5.69, 4.877, 11.856], [0.008, 2.388, 6.761], [2.281, 1.28, 16.062], [7.226, 7.087, 12.13], [3.119, 5.098, 11.601], [1.909, 7.308, 12.072], [0.559, 6.25, 8.576], [9.084, 4.483, 5.808], [1.968, 8.972, 18.689], [1.488, 8.949, 7.379], [4.499, 3.876, 9.625], [8.576, 0.774, 6.228], [6.12, 1.372, 5.546], [6.996, 5.216, 7.509], [7.029, 0.372, 6.482], [1.782, 5.951, 11.214], [2.605, 8.134, 6.493], [6.599, 0.377, 8.107], [6.583, 7.89, 6.036], [7.006, 1.854, 18.578], [2.974, 8.982, 20.245], [6.568, 5.488, 23.855], [1.648, 0.24, 22.049], [4.521, 3.742, 19.747], [2.76, 8.987, 22.331], [0.417, 1.932, 19.968], [9.425, 3.739, 21.851], [8.203, 7.214, 18.231], [1.709, 1.801, 18.169], [0.404, 5.513, 19.976], [9.924, 3.697, 19.766], [4.125, 1.99, 23.82], [1.844, 5.541, 18.457], [0.173, 0.237, 23.436], [4.178, 0.241, 21.855], [9.374, 1.99, 23.811], [2.762, 1.99, 22.34], [8.009, 5.488, 22.328], [9.372, 5.493, 23.807], [6.569, 8.983, 23.856], [3.088, 2.14, 19.763], [1.316, 1.988, 23.863], [5.424, 0.235, 23.44], [4.176, 3.737, 21.856], [4.017, 5.432, 14.971], [4.121, 9.484, 15.751], [6.895, 3.736, 22.048], [4.347, 7.272, 19.806], [5.423, 7.235, 23.434], [6.391, 0.095, 15.111], [5.423, 3.736, 23.441], [8.011, 1.987, 22.333], [8.338, 5.459, 20.152], [3.028, 5.428, 20.149], [1.646, 3.738, 22.05], [5.695, 7.236, 18.369], [5.519, 9.045, 20.041], [9.423, 7.237, 21.844], [6.896, 0.237, 22.046], [1.025, 3.723, 18.232], [3.674, 4.543, 17.796], [6.358, 1.962, 14.879], [0.171, 3.738, 23.439], [6.942, 8.97, 18.543], [2.759, 5.49, 22.334], [1.315, 5.491, 23.857], [9.427, 0.242, 21.849], [8.757, 3.759, 18.082], [4.174, 7.236, 21.85], [6.568, 1.984, 23.86], [4.376, 0.25, 19.733], [8.231, 0.14, 18.27], [8.348, 1.995, 20.131], [9.698, 0.223, 19.672], [1.273, 8.941, 17.084], [5.548, 5.506, 20.119], [2.759, 10.442, 18.435], [0.213, 6.71, 17.846], [0.17, 7.238, 23.431], [8.396, 8.934, 20.169], [1.642, 7.238, 22.039], [4.126, 8.986, 23.806], [8.009, 8.987, 22.326], [6.897, 5.581, 18.596], [5.574, 1.927, 20.099], [6.893, 7.237, 22.038], [1.317, 8.985, 23.856], [9.63, 7.166, 19.668], [9.375, 8.989, 23.801], [4.124, 5.491, 23.811], [5.722, 0.281, 18.173], [8.712, 4.732, 15.579], [4.17, 2.756, 11.973], [4.702, 4.593, 16.291], [10.37, 0.196, 15.639], [7.744, 6.763, 15.22], [4.328, 0.764, 13.607], [6.265, 5.409, 16.566], [4.448, 1.061, 11.849], [0.481, 8.919, 19.534], [3.229, 7.278, 14.189], [0.208, 0.594, 17.946], [7.97, 8.608, 11.538], [4.88, 2.947, 15.72], [3.135, 0.236, 14.958], [1.908, 9.817, 14.121], [7.545, 9.883, 12.67], [4.77, 9.556, 9.222], [0.906, 9.716, 11.88], [7.488, 1.988, 13.266], [10.134, 2.446, 16.053], [6.77, 8.624, 16.522], [9.79, 3.242, 9.856]]}, "structure_after_r2SCAN": {"cell_angstrom": [10.5, 10.5, 29.0], "elements": "O O Si O O O O Si Si O O Si O O O Si O O Si Si Si O O Si O O O Si O O Si Si O O O O O Si Si O O O Si Si O O Si O O Si O O O O O O O O O Si O Si Si O O O O Si Si O O Si Hf O O O Hf Hf O O O Hf O Hf O Hf Hf O O Hf Hf O O O O Hf O O O O Hf Hf O Hf Hf O O O O O O O O O Hf Hf Hf Hf O O O O O Hf O O Hf O O O O Hf O O O Hf Hf O O O Hf O O O O O Ge Pm Pm O O Ge O Pm O Ge O Ge O O O Pm O O O O", "tags": "1000101110101100011011011111001100111011010100010001010111100101000010001122121211112122222221222112121221121122111212221221111111121222112212211111111111111111111111", "positions_angstrom": [[7.64, 2.042, 16.196], [0.514, 7.755, 7.935], [7.578, 5.099, 5.974], [5.448, 2.96, 7.328], [5.751, 7.616, 14.087], [6.96, 9.418, 5.756], [6.216, 3.321, 18.156], [9.73, 4.652, 10.499], [3.504, 0.02, 9.271], [1.35, 4.02, 5.389], [9.79, 8.409, 11.165], [0.034, 3.964, 6.374], [0.796, 0.923, 10.457], [1.732, 6.425, 15.362], [3.249, 5.728, 5.619], [6.077, 6.374, 8.227], [7.47, 6.648, 5.4], [9.738, 5.949, 9.502], [9.924, 1.537, 9.961], [3.808, 7.034, 6.384], [4.408, 4.123, 11.224], [8.229, 4.658, 11.121], [5.039, 7.69, 5.555], [8.529, 0.659, 12.508], [0.48, 5.007, 11.511], [7.253, 9.02, 9.96], [5.901, 0.731, 10.764], [6.967, 5.667, 11.168], [6.71, 7.757, 7.66], [0.316, 5.029, 7.565], [6.238, 10.164, 9.512], [0.662, 7.283, 16.167], [4.504, 6.445, 7.758], [2.979, 3.756, 7.46], [8.718, 1.137, 10.976], [3.238, 0.1, 10.925], [9.847, 7.821, 15.382], [4.164, 3.02, 8.285], [9.017, 3.071, 16.149], [9.955, 0.277, 13.186], [4.05, 3.232, 5.137], [1.849, 6.144, 9.552], [5.555, 2.891, 5.721], [5.824, 8.814, 15.147], [9.461, 0.794, 8.568], [3.743, 1.508, 8.693], [9.966, 0.881, 7.038], [2.876, 7.126, 18.137], [0.534, 10.145, 6.725], [2.902, 4.169, 5.869], [2.411, 9.718, 8.465], [6.32, 6.22, 9.795], [6.595, 4.036, 5.209], [5.737, 4.841, 11.837], [0.008, 2.388, 6.761], [2.396, 0.992, 15.879], [7.471, 6.958, 12.036], [3.148, 5.059, 11.595], [1.99, 7.282, 12.015], [0.559, 6.25, 8.576], [9.084, 4.483, 5.808], [2.088, 8.622, 18.396], [1.488, 8.949, 7.379], [4.513, 3.863, 9.625], [8.576, 0.774, 6.228], [6.12, 1.372, 5.546], [6.996, 5.216, 7.509], [7.029, 0.372, 6.482], [1.811, 5.914, 11.183], [2.605, 8.134, 6.493], [6.599, 0.377, 8.107], [6.583, 7.89, 6.036], [7.131, 1.497, 18.291], [3.106, 8.613, 19.943], [6.718, 5.124, 23.552], [1.8, -0.124, 21.746], [4.658, 3.399, 19.452], [2.91, 8.623, 22.028], [0.551, 1.577, 19.707], [9.576, 3.374, 21.548], [8.33, 6.842, 17.888], [1.832, 1.466, 17.946], [0.534, 5.177, 19.678], [10.06, 3.348, 19.467], [4.276, 1.626, 23.517], [1.962, 5.197, 18.168], [0.324, -0.127, 23.134], [4.33, -0.123, 21.552], [9.525, 1.626, 23.508], [2.913, 1.626, 22.037], [8.16, 5.123, 22.025], [9.523, 5.129, 23.504], [6.72, 8.619, 23.553], [3.225, 1.788, 19.507], [1.467, 1.624, 23.56], [5.575, -0.13, 23.137], [4.327, 3.373, 21.553], [4.088, 5.116, 14.656], [4.202, 9.104, 15.456], [7.046, 3.371, 21.746], [4.468, 6.908, 19.504], [5.574, 6.871, 23.131], [6.458, -0.237, 14.9], [5.574, 3.372, 23.138], [8.162, 1.623, 22.03], [8.475, 5.108, 19.848], [3.157, 5.078, 19.857], [1.797, 3.374, 21.747], [5.823, 6.881, 18.091], [5.649, 8.691, 19.754], [9.574, 6.873, 21.541], [7.046, -0.128, 21.743], [1.15, 3.376, 17.958], [3.802, 4.265, 17.52], [6.394, 1.637, 14.699], [0.322, 3.374, 23.136], [7.061, 8.614, 18.258], [2.91, 5.126, 22.031], [1.466, 5.126, 23.554], [9.578, -0.122, 21.546], [8.893, 3.432, 17.794], [4.324, 6.871, 21.547], [6.719, 1.62, 23.557], [4.513, -0.109, 19.437], [8.345, -0.22, 17.992], [8.488, 1.646, 19.831], [9.818, -0.129, 19.373], [1.392, 8.627, 16.792], [5.682, 5.149, 19.829], [2.876, 10.094, 18.166], [0.346, 6.375, 17.524], [0.322, 6.873, 23.128], [8.527, 8.555, 19.862], [1.793, 6.874, 21.736], [4.277, 8.622, 23.503], [8.16, 8.622, 22.023], [7.024, 5.215, 18.296], [5.706, 1.566, 19.802], [7.044, 6.873, 21.735], [1.468, 8.62, 23.553], [9.752, 6.806, 19.344], [9.526, 8.624, 23.498], [4.275, 5.126, 23.508], [5.836, -0.08, 17.872], [8.812, 4.436, 15.339], [4.222, 2.696, 11.957], [4.788, 4.326, 15.987], [10.61, -0.116, 15.409], [7.878, 6.469, 15.044], [4.439, 0.624, 13.516], [6.362, 5.11, 16.273], [4.497, 1.006, 11.781], [0.608, 8.567, 19.236], [3.364, 7.013, 13.964], [0.322, 0.274, 17.672], [8.113, 8.506, 11.394], [4.945, 2.649, 15.532], [3.263, -0.038, 14.784], [2.0, 9.621, 13.927], [7.674, 9.747, 12.547], [4.778, 9.532, 9.18], [1.01, 9.62, 11.784], [7.65, 1.819, 13.224], [10.191, 2.084, 15.742], [6.871, 8.259, 16.246], [9.95, 3.187, 9.832]]}, "notes_on_the_results": {"known_limit": "Where our DFT code holds a lanthanide's 4f shell in the core, it uses pslibrary's PAW files with an added f projector. That projector was set by agreement with VASP, so a repeat in VASP isn't wholly independent. "}, "run_times": ["melt and quench of 2 cells with the learned potential PET-MAD, 64 runs (166 atoms): 2,229 to 7,440 s each on 4 vCPUs (AMD EPYC, Intel Xeon).", "r²SCAN relaxation in our DFT code, 127 runs (166 atoms): 146 to 2,264 s each on 16 vCPUs (AMD EPYC, Intel Xeon).", "HSE06 single point in our DFT code, 4 runs (166 atoms): 524 to 1,050 s each on 16 vCPUs (AMD EPYC, Intel Xeon)."]}